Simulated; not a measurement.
{"formula": "AgNO3", "space_group": "Pbca", "property": "Seebeck coefficient against doping and temperature", "of": {"carriers": "electrons"}, "method": {"name": "Boltzmann equation at a constant relaxation time, on r²SCAN's bands with spin–orbit coupling", "program": "The DFT code and BoltzTraP2 26.3.1", "known_error": "In our only tests with gaps over 1 eV in r²SCAN, on three oxides and TiCoSb, whose gaps reach 2.2 eV, it fell short of all 14 measured coefficients, typically by a third. Our checks add no k-points between the lines that a note describes, so a value can occasionally be off by several times what they show, above all where many bands cross near an edge, as in a supercell."}, "notes": ["Each mass is that of one parabolic band with as many electrons and the same conductivity or Seebeck coefficient.", "The values without an axis are for grains of all orientations side by side.", "While one sign of carrier conducts, the coefficient depends on how the relaxation time changes with energy, and not on its length. The second set of values has scattering in proportion to the density of states, which in doped crystals missed measurements by more, nearly always falling short, and sometimes had the wrong sign.", "The highest power factor is sought among the dopings of 10¹⁷ to 10²¹ per cm³ that give the coefficient the carriers' own sign, and leave the Fermi level within 0.5 eV of the gap.", "Doping only moves the Fermi level in the static crystal's bands, which is crude at 10²¹ per cm³. Phonon drag and polarons are left out, and whether the crystal can be so doped or so heated isn't calculated.", "The remaining notes are on the crystal's structure and ground state.", "r²SCAN puts Cu's and Ag's filled d levels too high, so such a compound's gap is typically 0.8 to 1.5 eV too narrow, and can close."], "structure": {"cell": {"a": 6.945, "b": 7.258, "c": 10.09}, "sites": [["Ag", "8c", 0.1113, 0.0253, 0.1199], ["N", "8c", 0.1251, 0.133, 0.4033], ["O", "8c", 0.0055, 0.2101, 0.3292], ["O", "8c", 0.1324, 0.1702, 0.5252], ["O", "8c", 0.2379, 0.0153, 0.356]], "relaxed_in": "r²SCAN", "starting_structure": "a measured one from the Crystallography Open Database"}, "values": {"net_doping_per_cm3": [1e+18, 1e+19, 1e+20, 1e+21], "seebeck_coefficient_microvolt_per_K": {"300 K": [-540, -344, -162, -56], "600 K": [-655, -457, -266, -114], "900 K": [-729, -531, -336, -160]}, "seebeck_coefficient_with_scattering_by_density_of_states_microvolt_per_K": {"300 K": [-479, -283, -102, 30], "600 K": [-577, -379, -185, -16], "900 K": [-645, -447, -250, -67]}, "seebeck_coefficient_by_axis_microvolt_per_K": {"a": {"300 K": [-534, -338, -158, -53], "600 K": [-652, -455, -264, -115], "900 K": [-733, -535, -340, -168]}, "b": {"300 K": [-553, -357, -180, -88], "600 K": [-684, -487, -296, -137], "900 K": [-750, -552, -355, -171]}, "c": {"300 K": [-536, -339, -155, -25], "600 K": [-636, -438, -246, -89], "900 K": [-710, -512, -317, -143]}}, "conductivity_over_relaxation_time_1e18_per_ohm_m_s": {"300 K": [0.018, 0.18, 1.6, 8.6], "600 K": [0.011, 0.11, 1.0, 6.6], "900 K": [0.0067, 0.067, 0.65, 4.9]}, "conductivity_over_relaxation_time_by_axis_1e18_per_ohm_m_s": {"a": {"300 K": [0.012, 0.12, 1.0, 5.5], "600 K": [0.007, 0.07, 0.65, 4.1], "900 K": [0.0043, 0.043, 0.41, 3.2]}, "b": {"300 K": [0.014, 0.14, 1.3, 10], "600 K": [0.01, 0.1, 1.0, 7.8], "900 K": [0.0072, 0.071, 0.7, 5.8]}, "c": {"300 K": [0.027, 0.27, 2.5, 10], "600 K": [0.016, 0.15, 1.4, 7.8], "900 K": [0.0086, 0.086, 0.82, 5.7]}}, "fermi_level_above_the_conduction_band_bottom_eV": {"300 K": [-0.1, -0.04, 0.03, 0.16], "600 K": [-0.27, -0.15, -0.03, 0.12], "900 K": [-0.49, -0.31, -0.13, 0.07]}, "conductivity_mass_in_electron_masses": {"300 K": [1.6, 1.6, 1.8, 3.3], "600 K": [2.6, 2.6, 2.8, 4.3], "900 K": [4.2, 4.2, 4.4, 5.7]}, "seebeck_mass_in_electron_masses": {"300 K": [1.4, 1.4, 1.5, 1.9], "600 K": [1.7, 1.7, 1.8, 2.1], "900 K": [2.1, 2.1, 2.1, 2.2]}, "highest_power_factor_over_relaxation_time_1e10_W_per_m_K2_s": {"300 K": 4.3, "600 K": 9.4, "900 K": 13}, "doping_at_that_power_factor_per_cm3": {"300 K": 1e+20, "600 K": 4e+20, "900 K": 8e+20}, "seebeck_coefficient_at_that_power_factor_microvolt_per_K": {"300 K": -147, "600 K": -161, "900 K": -175}, "gap_of_these_bands_eV": 2.38}, "ground_state": {"method": "r²SCAN", "program": "dft", "energy_above_hull_meV_per_atom": 0, "magnetic_order": "none"}, "notes_on_the_results": {"notes": ["The bands have a gap of 2.38 eV, against a gap of 2.40 eV without spin–orbit coupling.", "Within 0.3 eV of their bottom, the conduction bands have minima at Γ (one valley), at Γ (one valley, 0.19 eV higher) and at a point near k = (0.3, 0, 0) (2 valleys, 0.27 eV higher). Here k is in the reciprocal axes of the conventional cell. Valleys with a barrier of under 15 meV between them count as one. Where two bands cross, the interpolation can make the crossing look like a valley.", "The sums count the calculated bands' states within 1.2 eV of the band edges, with BoltzTraP2's limit on the Fermi function's argument (fd._FD_XMAX) set to 60. For the second set, our script finds the mean squared velocity at each energy in bins of 0.005 meV, on up to eight randomly shifted k-meshes.", "BoltzTraP2 interpolated the bands from 126 k-points that symmetry leaves distinct, and misses further points near the edges by about 3 meV. The crystal's lattice planes lie up to 10.1 Å apart, so each k-point near a band edge was put on a line of 12 across the zone, at right angles to those planes. As a check, the sums were repeated with lines of half as many, and with a Fourier series that is smoother from one line to the next, each time with other random shifts. That changes the given tables of Seebeck coefficients and conductivities by 3% or less, with a coefficient's size taken as at least 86 μV/K and at most 500."]}, "run_times": {"this_property": ["r²SCAN+SOC single point with band energies, 2 runs (40 atoms, 24 k-points): 67 s (bands at 24 k-points) and 82 s (bands at 34 k-points) on 16 vCPUs (Intel Xeon).", "r²SCAN+SOC single point with band energies (40 atoms, 24 k-points, bands at 98 k-points): 3.0 min on 16 vCPUs (Intel Xeon).", "BoltzTraP2, band interpolation and Boltzmann transport, 3 runs (40 atoms, 27 bands): from 21 s to 25 s (both of those: 126 irreducible k-points) on 4 vCPUs (AMD EPYC), summing to 69 s.", "BoltzTraP2, band interpolation and search for valleys (40 atoms, 27 bands, 34 irreducible k-points): 2 s on 4 vCPUs (AMD EPYC).", "Together these used 93 vCPU-minutes."]}}